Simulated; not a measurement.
{"material": "amorphous Y₀.₈Sc₀.₂O₀.₉₁N₀.₃₉ on 4H-SiC", "family": "amorphous insulators on GaN and silicon carbide", "design": {"channel": "4H-SiC", "host": "Y", "guest": "Sc", "share": 0.2, "nitrogen": 0.3}, "what": "one periodic stack of amorphous Y₀.₈Sc₀.₂O₀.₉₁N₀.₃₉ and 4H-SiC(0001), with two interfaces", "formula": "Sc8Y33C120H24N19O45Si120", "method": "Quenched from the melt with the learned potential PET-MAD, and partly relaxed in r²SCAN with the channel's inner planes held. The barriers use this stack's line-up, HSE06 edges for the channel, and dielectric-dependent PBE0 edges for the vibrating glass. The channel is two mirrored halves, whose backs are capped with hydrogen and face each other across a gap.", "check_against_measurements": {"summary": "Barriers for holes were compared with 18 photoemission values from three groups, mostly of simple oxides on GaN. A change of insulator within one group's values was 0.63 eV off, against 1.03 eV for predicting no change, but among the metal oxides alone it was hardly better than predicting no change. Barriers for electrons failed the same check (1.6 eV off, no better than no change), and oxynitrides, the interface's own dipole and the other properties are unchecked.", "properties": {"barrier for holes": {"bar": "missed, with an error in a change of 0.63 eV, where 0.5 was allowed and predicting no change gives 1.03", "least_change_taken_as_resolved": "0.65 eV"}}, "failed": {"barrier for electrons": "an error in a change of 1.63 eV, against a bar of 0.50 and 1.60 for predicting no change"}}, "known_limit": "Against 12 measured cases on GaN and SiC, ten of this method's conduction edges were within about 0.8 eV, as often high as low. MgO's was about 3 eV too low, and that of an oxide of Al and Ti 1.5 eV too high. So a change in the barrier for electrons between insulators was no better than predicting none.", "caveats": ["By our own rule, a cell is partly crystallised if its cations' strongest Bragg peak is over half a perfect crystal's. Glassy ones have 0.15 to 0.4 of it, and some lie between.", "The hybrid's gaps of these glasses can miss those of real films by about 2 eV either way. Silica's is 9.9 eV against a measured 8.9 (Afanas'ev and Stesmans, 2000), and MgO's barriers on GaN are 2.3 eV for holes and 0.1 for electrons, against a measured 1.2 and 2.8 (Supardan and colleagues, 2019)."], "quench_ps": 13.8, "partly_crystallised": false, "strongest_bragg_peak_of_the_cations": 0.338, "barriers_ev": {"electrons": 0.811, "holes": -0.38}, "r2scan_gap_at_one_k_point_ev": 0.55, "largest_force_left_ev_angstrom": 0.176, "structure_from_learned_potential": {"lattice_angstrom": [[9.228, 5.328, 0.0], [-9.228, 5.328, 0.0], [0.0, 0.0, 47.296]], "sites_fractional": [["Si", 0.0036, 0.5009, 0.5838], ["Si", 0.1688, 0.8298, 0.5821], ["Si", 0.007, 0.003, 0.5796], ["Si", 0.168, 0.3317, 0.5771], ["Si", 0.3367, 0.6634, 0.5832], ["Si", 0.3364, 0.1778, 0.5823], ["Si", 0.5044, 0.5007, 0.5723], ["Si", 0.6651, 0.8352, 0.5791], ["Si", 0.5003, 0.0133, 0.5825], ["Si", 0.6775, 0.349, 0.5815], ["Si", 0.8391, 0.6757, 0.5794], ["Si", 0.8324, 0.1673, 0.5724], ["C", 0.1706, 0.6637, 0.5677], ["C", 0.3321, 0.0055, 0.5678], ["C", 0.169, 0.1684, 0.5654], ["C", 0.3355, 0.4999, 0.566], ["C", 0.499, 0.8378, 0.568], ["C", 0.5045, 0.3346, 0.5657], ["C", 0.6684, 0.6703, 0.5655], ["C", 0.8357, 0.0005, 0.5662], ["C", 0.6693, 0.1747, 0.5665], ["C", 0.8427, 0.5091, 0.5665], ["C", 0.0054, 0.8375, 0.5659], ["C", 0.0016, 0.3351, 0.5667], ["Si", 0.1672, 0.6667, 0.5277], ["Si", 0.3323, 0.0003, 0.5276], ["Si", 0.1674, 0.1662, 0.5259], ["Si", 0.333, 0.5001, 0.5254], ["Si", 0.4981, 0.8342, 0.5275], ["Si", 0.5006, 0.3324, 0.5257], ["Si", 0.6672, 0.6672, 0.5253], ["Si", 0.8336, 0.9996, 0.5256], ["Si", 0.6663, 0.1679, 0.526], ["Si", 0.8363, 0.5023, 0.527], ["Si", 0.0021, 0.8338, 0.5265], ["Si", 0.0006, 0.3346, 0.5257], ["C", 0.1667, 0.5, 0.513], ["C", 0.3333, 0.8333, 0.513], ["C", 0.1667, 1.0, 0.513], ["C", 0.3333, 0.3333, 0.513], ["C", 0.5, 0.6667, 0.513], ["C", 0.5, 0.1667, 0.513], ["C", 0.6667, 0.5, 0.513], ["C", 0.8333, 0.8333, 0.513], ["C", 0.6667, 1.0, 0.513], ["C", 0.8333, 0.3333, 0.513], ["C", 0.0, 0.6667, 0.513], ["C", 0.0, 0.1667, 0.513], ["Si", 0.1667, 0.5, 0.4729], ["Si", 0.3333, 0.8333, 0.4729], ["Si", 0.1667, 1.0, 0.4729], ["Si", 0.3333, 0.3333, 0.4729], ["Si", 0.5, 0.6667, 0.4729], ["Si", 0.5, 0.1667, 0.4729], ["Si", 0.6667, 0.5, 0.4729], ["Si", 0.8333, 0.8333, 0.4729], ["Si", 0.6667, 1.0, 0.4729], ["Si", 0.8333, 0.3333, 0.4729], ["Si", 0.0, 0.6667, 0.4729], ["Si", 0.0, 0.1667, 0.4729], ["C", 0.1667, 0.6667, 0.4596], ["C", 0.3333, 0.0, 0.4596], ["C", 0.1667, 0.1667, 0.4596], ["C", 0.3333, 0.5, 0.4596], ["C", 0.5, 0.8333, 0.4596], ["C", 0.5, 0.3333, 0.4596], ["C", 0.6667, 0.6667, 0.4596], ["C", 0.8333, 0.0, 0.4596], ["C", 0.6667, 0.1667, 0.4596], ["C", 0.8333, 0.5, 0.4596], ["C", 0.0, 0.8333, 0.4596], ["C", 0.0, 0.3333, 0.4596], ["Si", 0.1667, 0.6667, 0.4197], ["Si", 0.3333, 0.0, 0.4197], ["Si", 0.1667, 0.1667, 0.4197], ["Si", 0.3333, 0.5, 0.4197], ["Si", 0.5, 0.8333, 0.4197], ["Si", 0.5, 0.3333, 0.4197], ["Si", 0.6667, 0.6667, 0.4197], ["Si", 0.8333, 0.0, 0.4197], ["Si", 0.6667, 0.1667, 0.4197], ["Si", 0.8333, 0.5, 0.4197], ["Si", 0.0, 0.8333, 0.4197], ["Si", 0.0, 0.3333, 0.4197], ["C", 1.0, 0.5, 0.4065], ["C", 0.1667, 0.8333, 0.4065], ["C", 0.0, 0.0, 0.4065], ["C", 0.1667, 0.3333, 0.4065], ["C", 0.3333, 0.6667, 0.4065], ["C", 0.3333, 0.1667, 0.4065], ["C", 0.5, 0.5, 0.4065], ["C", 0.6667, 0.8333, 0.4065], ["C", 0.5, 1.0, 0.4065], ["C", 0.6667, 0.3333, 0.4065], ["C", 0.8333, 0.6667, 0.4065], ["C", 0.8333, 0.1667, 0.4065], ["Si", 1.0, 0.5, 0.3665], ["Si", 0.1667, 0.8333, 0.3665], ["Si", 0.0, 0.0, 0.3665], ["Si", 0.1667, 0.3333, 0.3665], ["Si", 0.3333, 0.6667, 0.3665], ["Si", 0.3333, 0.1667, 0.3665], ["Si", 0.5, 0.5, 0.3665], ["Si", 0.6667, 0.8333, 0.3665], ["Si", 0.5, 1.0, 0.3665], ["Si", 0.6667, 0.3333, 0.3665], ["Si", 0.8333, 0.6667, 0.3665], ["Si", 0.8333, 0.1667, 0.3665], ["C", 0.1667, 0.6667, 0.3531], ["C", 0.3333, 0.0, 0.3531], ["C", 0.1667, 0.1667, 0.3531], ["C", 0.3333, 0.5, 0.3531], ["C", 0.5, 0.8333, 0.3531], ["C", 0.5, 0.3333, 0.3531], ["C", 0.6667, 0.6667, 0.3531], ["C", 0.8333, 0.0, 0.3531], ["C", 0.6667, 0.1667, 0.3531], ["C", 0.8333, 0.5, 0.3531], ["C", 0.0, 0.8333, 0.3531], ["C", 0.0, 0.3333, 0.3531], ["H", 0.1667, 0.6667, 0.3305], ["H", 0.3333, 0.0, 0.3305], ["H", 0.1667, 0.1667, 0.3305], ["H", 0.3333, 0.5, 0.3305], ["H", 0.5, 0.8333, 0.3305], ["H", 0.5, 0.3333, 0.3305], ["H", 0.6667, 0.6667, 0.3305], ["H", 0.8333, 0.0, 0.3305], ["H", 0.6667, 0.1667, 0.3305], ["H", 0.8333, 0.5, 0.3305], ["H", 0.0, 0.8333, 0.3305], ["H", 0.0, 0.3333, 0.3305], ["Si", 0.997, 0.5011, 0.0005], ["Si", 0.1636, 0.8303, 0.9987], ["Si", 1.0, 0.0001, 0.9993], ["Si", 0.1583, 0.3321, 0.0005], ["Si", 0.3295, 0.6665, 0.999], ["Si", 0.3328, 0.1714, 0.9974], ["Si", 0.4938, 0.5004, 0.9999], ["Si", 0.6637, 0.8325, 0.9986], ["Si", 0.4976, 0.0011, 0.998], ["Si", 0.664, 0.3333, 0.0013], ["Si", 0.8238, 0.6628, 0.9994], ["Si", 0.8296, 0.1626, 0.0001], ["C", 0.1643, 0.6665, 0.0134], ["C", 0.3303, 0.0006, 0.0117], ["C", 0.1646, 0.167, 0.0128], ["C", 0.3275, 0.4992, 0.0133], ["C", 0.4984, 0.8344, 0.0122], ["C", 0.497, 0.335, 0.0133], ["C", 0.6614, 0.6666, 0.0132], ["C", 0.8315, 0.9972, 0.013], ["C", 0.6635, 0.1642, 0.0131], ["C", 0.8309, 0.5011, 0.0136], ["C", 0.996, 0.8305, 0.0121], ["C", 0.9931, 0.3323, 0.0138], ["Si", 0.1666, 0.667, 0.0531], ["Si", 0.3328, 0.0001, 0.0522], ["Si", 0.1667, 0.1666, 0.0528], ["Si", 0.3324, 0.4999, 0.0531], ["Si", 0.4999, 0.8338, 0.0525], ["Si", 0.4996, 0.3334, 0.0531], ["Si", 0.6658, 0.6669, 0.053], ["Si", 0.833, 0.9992, 0.053], ["Si", 0.6659, 0.1663, 0.0531], ["Si", 0.8327, 0.5001, 0.0534], ["Si", 0.9995, 0.8329, 0.0526], ["Si", 0.9988, 0.3331, 0.0534], ["C", 0.1667, 0.5, 0.0664], ["C", 0.3333, 0.8333, 0.0664], ["C", 0.1667, 1.0, 0.0664], ["C", 0.3333, 0.3333, 0.0664], ["C", 0.5, 0.6667, 0.0664], ["C", 0.5, 0.1667, 0.0664], ["C", 0.6667, 0.5, 0.0664], ["C", 0.8333, 0.8333, 0.0664], ["C", 0.6667, 1.0, 0.0664], ["C", 0.8333, 0.3333, 0.0664], ["C", 0.0, 0.6667, 0.0664], ["C", 0.0, 0.1667, 0.0664], ["Si", 0.1667, 0.5, 0.1065], ["Si", 0.3333, 0.8333, 0.1065], ["Si", 0.1667, 1.0, 0.1065], ["Si", 0.3333, 0.3333, 0.1065], ["Si", 0.5, 0.6667, 0.1065], ["Si", 0.5, 0.1667, 0.1065], ["Si", 0.6667, 0.5, 0.1065], ["Si", 0.8333, 0.8333, 0.1065], ["Si", 0.6667, 1.0, 0.1065], ["Si", 0.8333, 0.3333, 0.1065], ["Si", 0.0, 0.6667, 0.1065], ["Si", 0.0, 0.1667, 0.1065], ["C", 0.1667, 0.6667, 0.1198], ["C", 0.3333, 0.0, 0.1198], ["C", 0.1667, 0.1667, 0.1198], ["C", 0.3333, 0.5, 0.1198], ["C", 0.5, 0.8333, 0.1198], ["C", 0.5, 0.3333, 0.1198], ["C", 0.6667, 0.6667, 0.1198], ["C", 0.8333, 0.0, 0.1198], ["C", 0.6667, 0.1667, 0.1198], ["C", 0.8333, 0.5, 0.1198], ["C", 0.0, 0.8333, 0.1198], ["C", 0.0, 0.3333, 0.1198], ["Si", 0.1667, 0.6667, 0.1597], ["Si", 0.3333, 0.0, 0.1597], ["Si", 0.1667, 0.1667, 0.1597], ["Si", 0.3333, 0.5, 0.1597], ["Si", 0.5, 0.8333, 0.1597], ["Si", 0.5, 0.3333, 0.1597], ["Si", 0.6667, 0.6667, 0.1597], ["Si", 0.8333, 0.0, 0.1597], ["Si", 0.6667, 0.1667, 0.1597], ["Si", 0.8333, 0.5, 0.1597], ["Si", 0.0, 0.8333, 0.1597], ["Si", 0.0, 0.3333, 0.1597], ["C", 1.0, 0.5, 0.1729], ["C", 0.1667, 0.8333, 0.1729], ["C", 0.0, 0.0, 0.1729], ["C", 0.1667, 0.3333, 0.1729], ["C", 0.3333, 0.6667, 0.1729], ["C", 0.3333, 0.1667, 0.1729], ["C", 0.5, 0.5, 0.1729], ["C", 0.6667, 0.8333, 0.1729], ["C", 0.5, 1.0, 0.1729], ["C", 0.6667, 0.3333, 0.1729], ["C", 0.8333, 0.6667, 0.1729], ["C", 0.8333, 0.1667, 0.1729], ["Si", 1.0, 0.5, 0.2129], ["Si", 0.1667, 0.8333, 0.2129], ["Si", 0.0, 0.0, 0.2129], ["Si", 0.1667, 0.3333, 0.2129], ["Si", 0.3333, 0.6667, 0.2129], ["Si", 0.3333, 0.1667, 0.2129], ["Si", 0.5, 0.5, 0.2129], ["Si", 0.6667, 0.8333, 0.2129], ["Si", 0.5, 1.0, 0.2129], ["Si", 0.6667, 0.3333, 0.2129], ["Si", 0.8333, 0.6667, 0.2129], ["Si", 0.8333, 0.1667, 0.2129], ["C", 0.1667, 0.6667, 0.2263], ["C", 0.3333, 0.0, 0.2263], ["C", 0.1667, 0.1667, 0.2263], ["C", 0.3333, 0.5, 0.2263], ["C", 0.5, 0.8333, 0.2263], ["C", 0.5, 0.3333, 0.2263], ["C", 0.6667, 0.6667, 0.2263], ["C", 0.8333, 0.0, 0.2263], ["C", 0.6667, 0.1667, 0.2263], ["C", 0.8333, 0.5, 0.2263], ["C", 0.0, 0.8333, 0.2263], ["C", 0.0, 0.3333, 0.2263], ["H", 0.1667, 0.6667, 0.2489], ["H", 0.3333, 0.0, 0.2489], ["H", 0.1667, 0.1667, 0.2489], ["H", 0.3333, 0.5, 0.2489], ["H", 0.5, 0.8333, 0.2489], ["H", 0.5, 0.3333, 0.2489], ["H", 0.6667, 0.6667, 0.2489], ["H", 0.8333, 0.0, 0.2489], ["H", 0.6667, 0.1667, 0.2489], ["H", 0.8333, 0.5, 0.2489], ["H", 0.0, 0.8333, 0.2489], ["H", 0.0, 0.3333, 0.2489], ["N", 0.9768, 0.5067, 0.7944], ["N", 0.3974, 0.9172, 0.7985], ["Sc", 0.5681, 0.0045, 0.7688], ["Y", 0.3424, 0.162, 0.7136], ["O", 0.8417, 0.5877, 0.7291], ["Y", 0.0349, 0.2106, 0.8751], ["O", 0.1381, 0.3323, 0.9665], ["O", 0.5019, 0.4054, 0.9131], ["N", 0.5953, 0.3078, 0.8534], ["N", 0.8601, 0.5845, 0.8637], ["O", 0.9282, 0.3426, 0.8506], ["Y", 0.9731, 0.4958, 0.71], ["O", 0.5447, 0.3354, 0.7322], ["N", 0.6875, 0.3796, 0.6157], ["Y", 0.525, 0.8756, 0.6386], ["O", 0.8288, 0.1486, 0.9657], ["O", 0.6745, 0.8373, 0.6129], ["N", 0.3357, 0.2158, 0.6175], ["O", 0.2079, 0.2648, 0.7208], ["N", 0.861, 0.934, 0.7258], ["Y", 0.9649, 0.8145, 0.876], ["Sc", 0.8429, 0.9834, 0.9393], ["O", 0.4649, 0.71, 0.9104], ["Y", 0.3188, 0.3871, 0.8116], ["Y", 0.616, 0.6475, 0.931], ["O", 0.094, 0.279, 0.6596], ["N", 0.4977, 0.5922, 0.8402], ["O", 0.2551, 0.3401, 0.8577], ["Sc", 0.7804, 0.3765, 0.8749], ["N", 0.1946, 0.6199, 0.7297], ["Y", 0.5504, 0.241, 0.9385], ["N", 0.3411, 0.1881, 0.9617], ["O", 0.7981, 0.6961, 0.6731], ["O", 0.5012, 0.0092, 0.9631], ["O", 0.8328, 0.7027, 0.6127], ["Y", 0.8761, 0.252, 0.6563], ["Y", 0.4685, 0.7431, 0.8129], ["Y", 0.0726, 0.0123, 0.8157], ["O", 0.3642, 0.0569, 0.6753], ["Y", 0.5069, 0.1823, 0.8138], ["Y", 0.2953, 0.3541, 0.9354], ["O", 0.1988, 0.9259, 0.7251], ["Y", 0.189, 0.6709, 0.7758], ["Sc", 0.2999, 0.8193, 0.7073], ["O", 0.4135, 0.7776, 0.678], ["N", 0.3317, 0.5666, 0.7811], ["Y", 0.8447, 0.8818, 0.6448], ["Y", 0.9645, 0.3287, 0.9364], ["Y", 0.1848, 0.0033, 0.9343], ["Y", 0.3317, 0.5682, 0.8736], ["Y", 0.3777, 0.2274, 0.8753], ["Y", 0.3729, 0.8289, 0.933], ["Y", 0.5347, 0.2352, 0.6468], ["Y", 0.1991, 0.0042, 0.6422], ["Y", 0.6382, 0.5047, 0.6996], ["O", 0.8041, 0.6477, 0.9649], ["Y", 0.7179, 0.4335, 0.7675], ["N", 0.346, 0.6366, 0.6188], ["Sc", 0.0149, 0.1464, 0.7014], ["O", 0.4971, 0.9374, 0.7288], ["O", 0.0463, 0.9938, 0.6751], ["O", 0.328, 0.674, 0.9649], ["O", 0.1767, 0.1565, 0.9056], ["O", 0.762, 0.6414, 0.7892], ["O", 0.0153, 0.0106, 0.6137], ["O", 0.8025, 0.3935, 0.9194], ["N", 0.2867, 0.0908, 0.8352], ["O", 0.0049, 0.0011, 0.9643], ["O", 0.5596, 0.6468, 0.7235], ["Sc", 0.0246, 0.582, 0.8364], ["O", 0.8374, 0.8073, 0.9152], ["O", 0.0695, 0.6616, 0.6765], ["O", 0.403, 0.0676, 0.911], ["N", 0.0034, 0.4814, 0.6198], ["O", 0.4854, 0.5053, 0.9656], ["O", 0.6543, 0.8882, 0.7838], ["O", 0.7563, 0.3847, 0.6743], ["O", 0.6703, 0.8327, 0.9635], ["O", 0.1512, 0.4131, 0.9068], ["Y", 0.3225, 0.5061, 0.7358], ["O", 0.0842, 0.2176, 0.8027], ["Y", 0.6368, 0.883, 0.7039], ["Y", 0.6687, 0.5405, 0.832], ["N", 0.7431, 0.0064, 0.6638], ["O", 0.5161, 0.3748, 0.797], ["O", 0.9281, 0.277, 0.7019], ["N", 0.2537, 0.6805, 0.8434], ["Y", 0.9084, 0.2807, 0.8036], ["Sc", 0.2771, 0.8847, 0.8353], ["Sc", 0.1799, 0.6545, 0.6396], ["O", 0.8775, 0.1294, 0.9105], ["O", 0.4504, 0.3728, 0.6717], ["O", 0.9617, 0.996, 0.8536], ["N", 0.51, 0.0467, 0.6173], ["Y", 0.9481, 0.6343, 0.9353], ["O", 0.1573, 0.8195, 0.9637], ["Y", 0.7206, 0.765, 0.7591], ["O", 0.993, 0.5062, 0.9659], ["Y", 0.8583, 0.5607, 0.6419], ["Y", 0.9749, 0.8219, 0.7079], ["Y", 0.3017, 0.3895, 0.6414], ["N", 0.1605, 0.8104, 0.6179], ["N", 0.6908, 0.2144, 0.7827], ["O", 0.1153, 0.7991, 0.9074], ["O", 0.0663, 0.799, 0.8287]]}, "structure_after_r2scan": {"lattice_angstrom": [[9.228, 5.328, 0.0], [-9.228, 5.328, 0.0], [0.0, 0.0, 47.296]], "sites_fractional": [["Si", 0.9991, 0.4999, 0.5827], ["Si", 0.1724, 0.8293, 0.5828], ["Si", 0.0044, 0.0004, 0.5802], ["Si", 0.1686, 0.3313, 0.5726], ["Si", 0.3372, 0.6619, 0.5832], ["Si", 0.3368, 0.1747, 0.5823], ["Si", 0.5106, 0.4964, 0.5752], ["Si", 0.6647, 0.8322, 0.5796], ["Si", 0.5069, 0.014, 0.5826], ["Si", 0.6697, 0.3524, 0.5811], ["Si", 0.8405, 0.6755, 0.5798], ["Si", 0.8306, 0.1661, 0.5729], ["C", 0.1701, 0.6621, 0.5677], ["C", 0.3353, 0.004, 0.5683], ["C", 0.1675, 0.1657, 0.5658], ["C", 0.339, 0.4985, 0.5668], ["C", 0.5001, 0.8363, 0.568], ["C", 0.4995, 0.3295, 0.5642], ["C", 0.6697, 0.669, 0.5658], ["C", 0.8345, 0.9995, 0.5666], ["C", 0.6706, 0.1777, 0.5664], ["C", 0.84, 0.5075, 0.5663], ["C", 0.0072, 0.8375, 0.5663], ["C", 0.0015, 0.334, 0.5666], ["Si", 0.1672, 0.6669, 0.5277], ["Si", 0.3334, 0.0003, 0.528], ["Si", 0.167, 0.1652, 0.5257], ["Si", 0.3348, 0.5, 0.5255], ["Si", 0.4982, 0.834, 0.5276], ["Si", 0.4998, 0.332, 0.5254], ["Si", 0.6669, 0.6663, 0.5258], ["Si", 0.8329, 0.9991, 0.5259], ["Si", 0.6664, 0.1687, 0.5262], ["Si", 0.8355, 0.5023, 0.5269], ["Si", 0.0024, 0.8337, 0.5269], ["Si", 0.9999, 0.334, 0.5252], ["C", 0.1667, 0.5, 0.513], ["C", 0.3333, 0.8333, 0.513], ["C", 0.1667, 1.0, 0.513], ["C", 0.3333, 0.3333, 0.513], ["C", 0.5, 0.6667, 0.513], ["C", 0.5, 0.1667, 0.513], ["C", 0.6667, 0.5, 0.513], ["C", 0.8333, 0.8333, 0.513], ["C", 0.6667, 1.0, 0.513], ["C", 0.8333, 0.3333, 0.513], ["C", 0.0, 0.6667, 0.513], ["C", 0.0, 0.1667, 0.513], ["Si", 0.1667, 0.5, 0.4729], ["Si", 0.3333, 0.8333, 0.4729], ["Si", 0.1667, 1.0, 0.4729], ["Si", 0.3333, 0.3333, 0.4729], ["Si", 0.5, 0.6667, 0.4729], ["Si", 0.5, 0.1667, 0.4729], ["Si", 0.6667, 0.5, 0.4729], ["Si", 0.8333, 0.8333, 0.4729], ["Si", 0.6667, 1.0, 0.4729], ["Si", 0.8333, 0.3333, 0.4729], ["Si", 0.0, 0.6667, 0.4729], ["Si", 0.0, 0.1667, 0.4729], ["C", 0.1667, 0.6667, 0.4596], ["C", 0.3333, 0.0, 0.4596], ["C", 0.1667, 0.1667, 0.4596], ["C", 0.3333, 0.5, 0.4596], ["C", 0.5, 0.8333, 0.4596], ["C", 0.5, 0.3333, 0.4596], ["C", 0.6667, 0.6667, 0.4596], ["C", 0.8333, 0.0, 0.4596], ["C", 0.6667, 0.1667, 0.4596], ["C", 0.8333, 0.5, 0.4596], ["C", 0.0, 0.8333, 0.4596], ["C", 0.0, 0.3333, 0.4596], ["Si", 0.1667, 0.6667, 0.4197], ["Si", 0.3333, 0.0, 0.4197], ["Si", 0.1667, 0.1667, 0.4197], ["Si", 0.3333, 0.5, 0.4197], ["Si", 0.5, 0.8333, 0.4197], ["Si", 0.5, 0.3333, 0.4197], ["Si", 0.6667, 0.6667, 0.4197], ["Si", 0.8333, 0.0, 0.4197], ["Si", 0.6667, 0.1667, 0.4197], ["Si", 0.8333, 0.5, 0.4197], ["Si", 0.0, 0.8333, 0.4197], ["Si", 0.0, 0.3333, 0.4197], ["C", 1.0, 0.5, 0.4065], ["C", 0.1667, 0.8333, 0.4065], ["C", 0.0, 0.0, 0.4065], ["C", 0.1667, 0.3333, 0.4065], ["C", 0.3333, 0.6667, 0.4065], ["C", 0.3333, 0.1667, 0.4065], ["C", 0.5, 0.5, 0.4065], ["C", 0.6667, 0.8333, 0.4065], ["C", 0.5, 1.0, 0.4065], ["C", 0.6667, 0.3333, 0.4065], ["C", 0.8333, 0.6667, 0.4065], ["C", 0.8333, 0.1667, 0.4065], ["Si", 1.0, 0.5, 0.3665], ["Si", 0.1667, 0.8333, 0.3665], ["Si", 0.0, 0.0, 0.3665], ["Si", 0.1667, 0.3333, 0.3665], ["Si", 0.3333, 0.6667, 0.3665], ["Si", 0.3333, 0.1667, 0.3665], ["Si", 0.5, 0.5, 0.3665], ["Si", 0.6667, 0.8333, 0.3665], ["Si", 0.5, 1.0, 0.3665], ["Si", 0.6667, 0.3333, 0.3665], ["Si", 0.8333, 0.6667, 0.3665], ["Si", 0.8333, 0.1667, 0.3665], ["C", 0.1667, 0.6667, 0.3531], ["C", 0.3333, 0.0, 0.3531], ["C", 0.1667, 0.1667, 0.3531], ["C", 0.3333, 0.5, 0.3531], ["C", 0.5, 0.8333, 0.3531], ["C", 0.5, 0.3333, 0.3531], ["C", 0.6667, 0.6667, 0.3531], ["C", 0.8333, 0.0, 0.3531], ["C", 0.6667, 0.1667, 0.3531], ["C", 0.8333, 0.5, 0.3531], ["C", 0.0, 0.8333, 0.3531], ["C", 0.0, 0.3333, 0.3531], ["H", 0.1667, 0.6667, 0.3305], ["H", 0.3333, 0.0, 0.3305], ["H", 0.1667, 0.1667, 0.3305], ["H", 0.3333, 0.5, 0.3305], ["H", 0.5, 0.8333, 0.3305], ["H", 0.5, 0.3333, 0.3305], ["H", 0.6667, 0.6667, 0.3305], ["H", 0.8333, 0.0, 0.3305], ["H", 0.6667, 0.1667, 0.3305], ["H", 0.8333, 0.5, 0.3305], ["H", 0.0, 0.8333, 0.3305], ["H", 0.0, 0.3333, 0.3305], ["Si", 0.9991, 0.498, 0.0006], ["Si", 0.161, 0.8264, 0.9993], ["Si", 0.0007, 0.9985, 0.9996], ["Si", 0.1601, 0.3303, 0.0006], ["Si", 0.329, 0.6648, 0.999], ["Si", 0.3315, 0.1657, 0.9974], ["Si", 0.4939, 0.5011, 0.9998], ["Si", 0.6646, 0.8306, 0.9985], ["Si", 0.494, 0.9955, 0.9977], ["Si", 0.6652, 0.3331, 0.0083], ["Si", 0.8233, 0.6611, 0.9996], ["Si", 0.8324, 0.1608, 0.9997], ["C", 0.1638, 0.6639, 0.0137], ["C", 0.3295, 0.9971, 0.0119], ["C", 0.1659, 0.1654, 0.013], ["C", 0.328, 0.4979, 0.0134], ["C", 0.499, 0.8327, 0.012], ["C", 0.4974, 0.3335, 0.013], ["C", 0.6615, 0.6648, 0.0133], ["C", 0.8318, 0.9958, 0.013], ["C", 0.6634, 0.1629, 0.0121], ["C", 0.8327, 0.4999, 0.014], ["C", 0.9947, 0.8282, 0.0125], ["C", 0.9942, 0.3299, 0.0138], ["Si", 0.1667, 0.6662, 0.0531], ["Si", 0.3319, 0.9987, 0.0522], ["Si", 0.1665, 0.1658, 0.0527], ["Si", 0.3324, 0.5002, 0.0529], ["Si", 0.4994, 0.8329, 0.0523], ["Si", 0.4988, 0.3334, 0.0538], ["Si", 0.6657, 0.6672, 0.053], ["Si", 0.8335, 0.999, 0.0528], ["Si", 0.6659, 0.1652, 0.0537], ["Si", 0.8341, 0.5009, 0.0542], ["Si", 0.9989, 0.8327, 0.0526], ["Si", 0.9995, 0.3326, 0.0533], ["C", 0.1667, 0.5, 0.0664], ["C", 0.3333, 0.8333, 0.0664], ["C", 0.1667, 1.0, 0.0664], ["C", 0.3333, 0.3333, 0.0664], ["C", 0.5, 0.6667, 0.0664], ["C", 0.5, 0.1667, 0.0664], ["C", 0.6667, 0.5, 0.0664], ["C", 0.8333, 0.8333, 0.0664], ["C", 0.6667, 1.0, 0.0664], ["C", 0.8333, 0.3333, 0.0664], ["C", 0.0, 0.6667, 0.0664], ["C", 0.0, 0.1667, 0.0664], ["Si", 0.1667, 0.5, 0.1065], ["Si", 0.3333, 0.8333, 0.1065], ["Si", 0.1667, 1.0, 0.1065], ["Si", 0.3333, 0.3333, 0.1065], ["Si", 0.5, 0.6667, 0.1065], ["Si", 0.5, 0.1667, 0.1065], ["Si", 0.6667, 0.5, 0.1065], ["Si", 0.8333, 0.8333, 0.1065], ["Si", 0.6667, 1.0, 0.1065], ["Si", 0.8333, 0.3333, 0.1065], ["Si", 0.0, 0.6667, 0.1065], ["Si", 0.0, 0.1667, 0.1065], ["C", 0.1667, 0.6667, 0.1198], ["C", 0.3333, 0.0, 0.1198], ["C", 0.1667, 0.1667, 0.1198], ["C", 0.3333, 0.5, 0.1198], ["C", 0.5, 0.8333, 0.1198], ["C", 0.5, 0.3333, 0.1198], ["C", 0.6667, 0.6667, 0.1198], ["C", 0.8333, 0.0, 0.1198], ["C", 0.6667, 0.1667, 0.1198], ["C", 0.8333, 0.5, 0.1198], ["C", 0.0, 0.8333, 0.1198], ["C", 0.0, 0.3333, 0.1198], ["Si", 0.1667, 0.6667, 0.1597], ["Si", 0.3333, 0.0, 0.1597], ["Si", 0.1667, 0.1667, 0.1597], ["Si", 0.3333, 0.5, 0.1597], ["Si", 0.5, 0.8333, 0.1597], ["Si", 0.5, 0.3333, 0.1597], ["Si", 0.6667, 0.6667, 0.1597], ["Si", 0.8333, 0.0, 0.1597], ["Si", 0.6667, 0.1667, 0.1597], ["Si", 0.8333, 0.5, 0.1597], ["Si", 0.0, 0.8333, 0.1597], ["Si", 0.0, 0.3333, 0.1597], ["C", 1.0, 0.5, 0.1729], ["C", 0.1667, 0.8333, 0.1729], ["C", 0.0, 0.0, 0.1729], ["C", 0.1667, 0.3333, 0.1729], ["C", 0.3333, 0.6667, 0.1729], ["C", 0.3333, 0.1667, 0.1729], ["C", 0.5, 0.5, 0.1729], ["C", 0.6667, 0.8333, 0.1729], ["C", 0.5, 1.0, 0.1729], ["C", 0.6667, 0.3333, 0.1729], ["C", 0.8333, 0.6667, 0.1729], ["C", 0.8333, 0.1667, 0.1729], ["Si", 1.0, 0.5, 0.2129], ["Si", 0.1667, 0.8333, 0.2129], ["Si", 0.0, 0.0, 0.2129], ["Si", 0.1667, 0.3333, 0.2129], ["Si", 0.3333, 0.6667, 0.2129], ["Si", 0.3333, 0.1667, 0.2129], ["Si", 0.5, 0.5, 0.2129], ["Si", 0.6667, 0.8333, 0.2129], ["Si", 0.5, 1.0, 0.2129], ["Si", 0.6667, 0.3333, 0.2129], ["Si", 0.8333, 0.6667, 0.2129], ["Si", 0.8333, 0.1667, 0.2129], ["C", 0.1667, 0.6667, 0.2263], ["C", 0.3333, 0.0, 0.2263], ["C", 0.1667, 0.1667, 0.2263], ["C", 0.3333, 0.5, 0.2263], ["C", 0.5, 0.8333, 0.2263], ["C", 0.5, 0.3333, 0.2263], ["C", 0.6667, 0.6667, 0.2263], ["C", 0.8333, 0.0, 0.2263], ["C", 0.6667, 0.1667, 0.2263], ["C", 0.8333, 0.5, 0.2263], ["C", 0.0, 0.8333, 0.2263], ["C", 0.0, 0.3333, 0.2263], ["H", 0.1667, 0.6667, 0.2489], ["H", 0.3333, 0.0, 0.2489], ["H", 0.1667, 0.1667, 0.2489], ["H", 0.3333, 0.5, 0.2489], ["H", 0.5, 0.8333, 0.2489], ["H", 0.5, 0.3333, 0.2489], ["H", 0.6667, 0.6667, 0.2489], ["H", 0.8333, 0.0, 0.2489], ["H", 0.6667, 0.1667, 0.2489], ["H", 0.8333, 0.5, 0.2489], ["H", 0.0, 0.8333, 0.2489], ["H", 0.0, 0.3333, 0.2489], ["N", 0.9908, 0.4924, 0.7959], ["N", 0.4023, 0.9001, 0.7989], ["Sc", 0.5747, 0.9875, 0.7701], ["Y", 0.3445, 0.1454, 0.7126], ["O", 0.8468, 0.5625, 0.7283], ["Y", 0.0401, 0.1991, 0.875], ["O", 0.1424, 0.3283, 0.9665], ["O", 0.5067, 0.3965, 0.9142], ["N", 0.6018, 0.2933, 0.8549], ["N", 0.868, 0.5717, 0.8656], ["O", 0.935, 0.3294, 0.8515], ["Y", 0.9835, 0.4774, 0.7098], ["O", 0.5445, 0.3146, 0.7328], ["N", 0.653, 0.4034, 0.6139], ["Y", 0.5233, 0.8682, 0.6399], ["O", 0.8289, 0.1453, 0.9655], ["O", 0.6717, 0.8302, 0.6135], ["N", 0.3318, 0.2077, 0.6173], ["O", 0.2053, 0.2374, 0.7239], ["N", 0.8629, 0.9095, 0.7276], ["Y", 0.9793, 0.8027, 0.8763], ["Sc", 0.8465, 0.9755, 0.9392], ["O", 0.469, 0.6995, 0.9114], ["Y", 0.3281, 0.3735, 0.8125], ["Y", 0.6211, 0.6381, 0.9311], ["O", 0.1109, 0.3093, 0.6537], ["N", 0.5073, 0.5773, 0.8411], ["O", 0.2617, 0.3281, 0.8586], ["Sc", 0.787, 0.3622, 0.876], ["N", 0.2002, 0.5971, 0.7306], ["Y", 0.5507, 0.2254, 0.9373], ["N", 0.3464, 0.1818, 0.9619], ["O", 0.794, 0.6814, 0.6739], ["O", 0.4992, 0.0042, 0.963], ["O", 0.8448, 0.7055, 0.6133], ["Y", 0.8789, 0.2331, 0.658], ["Y", 0.4786, 0.7293, 0.8143], ["Y", 0.0798, 0.9987, 0.8174], ["O", 0.3672, 0.0509, 0.673], ["Y", 0.5156, 0.1668, 0.8153], ["Y", 0.2988, 0.3456, 0.9354], ["O", 0.2045, 0.9056, 0.7232], ["Y", 0.2002, 0.6518, 0.7766], ["Sc", 0.3061, 0.7958, 0.709], ["O", 0.4205, 0.7588, 0.6793], ["N", 0.3471, 0.5521, 0.7818], ["Y", 0.8432, 0.87, 0.6454], ["Y", 0.9704, 0.3231, 0.9363], ["Y", 0.1847, 0.9935, 0.935], ["Y", 0.3406, 0.5551, 0.8742], ["Y", 0.3817, 0.2148, 0.8755], ["Y", 0.3689, 0.8175, 0.9318], ["Y", 0.5365, 0.2256, 0.6454], ["Y", 0.1946, 0.0012, 0.6424], ["Y", 0.6395, 0.4856, 0.7011], ["O", 0.7999, 0.6333, 0.9656], ["Y", 0.7207, 0.4126, 0.7679], ["N", 0.3446, 0.6306, 0.6186], ["Sc", 0.0042, 0.1109, 0.7075], ["O", 0.5015, 0.9106, 0.7304], ["O", 0.0436, 0.9837, 0.677], ["O", 0.3253, 0.6716, 0.9651], ["O", 0.1794, 0.146, 0.9062], ["O", 0.7673, 0.6215, 0.7895], ["O", 0.0108, 0.0102, 0.6143], ["O", 0.7999, 0.3792, 0.9209], ["N", 0.2937, 0.0747, 0.8365], ["O", 0.0081, 0.9996, 0.9647], ["O", 0.5627, 0.6233, 0.7246], ["Sc", 0.0325, 0.5669, 0.8375], ["O", 0.8528, 0.7991, 0.917], ["O", 0.0678, 0.6425, 0.6763], ["O", 0.4045, 0.0588, 0.9111], ["N", 0.9874, 0.4749, 0.6182], ["O", 0.4843, 0.5022, 0.9657], ["O", 0.6631, 0.8745, 0.7861], ["O", 0.754, 0.3581, 0.6713], ["O", 0.6745, 0.8278, 0.9636], ["O", 0.1573, 0.404, 0.9072], ["Y", 0.327, 0.4805, 0.7368], ["O", 0.0909, 0.2026, 0.8052], ["Y", 0.6355, 0.8547, 0.7044], ["Y", 0.6774, 0.5254, 0.8326], ["N", 0.7423, 0.9888, 0.6656], ["O", 0.5242, 0.3575, 0.7985], ["O", 0.936, 0.2565, 0.7028], ["N", 0.2618, 0.666, 0.8445], ["Y", 0.9161, 0.2666, 0.8046], ["Sc", 0.2832, 0.8682, 0.8354], ["Sc", 0.1699, 0.6372, 0.6385], ["O", 0.8831, 0.1225, 0.9107], ["O", 0.4485, 0.3567, 0.6743], ["O", 0.9683, 0.9812, 0.8552], ["N", 0.5383, 0.0537, 0.6172], ["Y", 0.9464, 0.6256, 0.9352], ["O", 0.1503, 0.8128, 0.9647], ["Y", 0.7183, 0.7438, 0.7611], ["O", 0.9887, 0.4972, 0.9663], ["Y", 0.8472, 0.5477, 0.6419], ["Y", 0.9771, 0.7982, 0.7078], ["Y", 0.3237, 0.3965, 0.642], ["N", 0.1731, 0.8115, 0.6185], ["N", 0.6974, 0.1984, 0.7843], ["O", 0.1297, 0.7875, 0.909], ["O", 0.072, 0.7844, 0.8307]]}, "definitions": "The barrier for holes is the channel's valence edge less the insulator's, and that for electrons is the insulator's conduction edge less the channel's. By our own rule, the glass's valence edge passes over one filled level for every 20 anions, which in oxides usually puts it 0.2 to 0.7 eV under the highest, and with nitrogen can put it further. Its conduction edge passes over up to as many empty levels that are spread over fewer than ten atoms.", "run_times": ["r²SCAN and HSE06 on the channel's crystal (8 atoms): 8 s on 16 vCPUs (Intel Xeon).", "melt, quench and vibrations of the glass with PET-MAD, 6 runs (104 atoms): 663 to 1,874 s each on 4 vCPUs (AMD EPYC, Intel Xeon).", "r²SCAN relaxation of the glass in the DFT code, 6 runs (104 atoms): 215 to 1,528 s each on 16 vCPUs (Intel Xeon).", "levels of the glass in the DFT code, once with HSE06 and twice with dielectric-dependent PBE0, 6 runs (104 atoms): 352 to 509 s each on 16 vCPUs (Intel Xeon).", "melt and quench of the insulator on the channel with PET-MAD, 10 runs (273 atoms): 1,063 to 1,274 s each on 16 vCPUs (AMD EPYC, Intel Xeon).", "r²SCAN relaxation of the stack in the DFT code, 10 runs (369 atoms): 383 to 581 s each on 16 vCPUs (Intel Xeon)."]}